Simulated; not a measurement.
{"formula": "Sr2MnMoN4", "space_group": "Pmmn", "property": "electronic permittivity and Born charges", "method": {"name": "HSE06 perturbation theory, with the ions held, on the structure from r²SCAN, in its magnetic order", "program": "dft", "known_error": "In our tests of HSE06 on 15 magnetic insulators, beside four in which it gave no value or didn't finish, the electronic permittivity was typically 6% from the measured one, and no crystal's mean error was much over 10%, except in two compounds of Eu, whose values were 20 and 51% too high."}, "notes": ["The indices and the reflectance, at normal incidence, hold well below the gap and above the vibrations, and the polarisability is by Clausius and Mossotti's relation. A single permittivity is a mean over directions, and the single index and the reflectance follow from the mean electronic permittivity. The principal indices are listed lowest first, and the birefringence is their spread.", "Tensors have x along a and y in the plane of a and b, and a Born tensor is that of the atom at its site's listed position, with a row for each direction of the field. An element's sites are numbered in the structure's order.", "The structure's stability wasn't tested in HSE06.", "The remaining notes are on the crystal's structure and ground state.", "r²SCAN can choose the wrong magnetic order, or give one to a crystal that really has none."], "caution": "Some of these results are doubtful; see the notes after them.", "values": {"electronic_permittivity": 6.13, "refractive_index": 2.48, "principal_refractive_indices": [2.336, 2.506, 2.581], "birefringence": 0.245, "reflectance_below_the_gap": 0.18, "electronic_polarisability_Å3_per_formula_unit": 19.1, "electronic_permittivity_tensor": [[6.28, 0, 0], [0, 6.66, 0], [0, 0, 5.46]], "born_charges_e": [{"site": "Sr", "mean": 2.42, "tensor": [[2.56, 0, 0], [0, 2.07, -0.11], [0, 0.31, 2.63]]}, {"site": "Mn", "mean": 2.19, "tensor": [[2.11, 0, 0], [0, 3.12, 0], [0, 0, 1.35]]}, {"site": "Mo", "mean": 3.74, "tensor": [[3.77, 0, 0], [0, 4.68, 0], [0, 0, 2.76]]}, {"site": "N1", "mean": -2.83, "tensor": [[-1.53, 0, 0], [0, -4.5, -1.48], [0, -0.91, -2.48]]}, {"site": "N2", "mean": -2.55, "tensor": [[-3.97, 0, -1.76], [0, -1.47, 0], [-0.94, 0, -2.21]]}]}, "structure": {"origin_choice": 2, "cell": {"a": 5.84, "b": 7.104, "c": 6.126}, "sites": [["Sr", "4e", 0.25, 0.0012, 0.2422], ["Mn", "2a", 0.25, 0.25, 0.7791], ["Mo", "2b", 0.25, 0.75, 0.8034], ["N", "4e", 0.25, 0.52, 0.6521], ["N", "4f", 0.5017, 0.25, 0.0083]], "relaxed_in": "r²SCAN", "starting_structure": "a calculated one from the Alexandria database"}, "ground_state": {"method": "r²SCAN", "program": "dft", "energy_above_hull_meV_per_atom": 20, "magnetic_order": "antiferromagnetic"}, "notes_on_the_results": {"notes": ["Where the gap without exact exchange is narrow or closed, as it is here, HSE06's electronic permittivity can be far off.", "The remaining notes are on the crystal's structure and ground state.", "In rougher runs, whose k-points may differ, another magnetic order lies only 2.6 meV per Mn above the one that is given, and has a gap in r²SCAN that is about 0.4 eV wider.", "Without a U, the gap in r²SCAN of a compound with moments on an open d shell can be several times too narrow."]}, "run_times": {"this_property": ["HSE06 single point (16 atoms, 36 k-points, spin-polarised): 53 s on 16 vCPUs (Intel Xeon).", "HSE06 DFPT permittivity and Born charges with their ground state (16 atoms, 36 k-points, further k-points of its own for the field's response, spin-polarised): 13 min on 32 vCPUs (Intel Xeon).", "Together these used 7.1 vCPU-hours."]}}